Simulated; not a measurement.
{"formula": "BaSiN2", "space_group": "Cmce", "property": "vacancy", "of": {"defect": "Si vacancy", "charge": 0}, "method": {"name": "r²SCAN supercell, relaxed in a fixed cell", "program": "dft", "known_error": "In 25 pure metals the vacancy's energy was 0.3 eV from the measured one on average and up to 1.1 eV off, and five vacancies other than O's in compounds with a gap were 0.2 to 1.1 eV too low; no alloy or metallic compound was checked, and of magnetic compounds only two oxides, whose O vacancies were 0.3 and 0.9 eV too high."}, "notes": ["Those differ slightly, which adds to the error of any difference between the runs, and can by itself fail a check.", "It is in a supercell of 96 atoms that repeats every 11.4 Å.", "In the compound the chemical potential of Si is at most its element's, and wherever it is lower, the vacancy costs less by as much.", "Only the neutral defect was calculated, though in a crystal with a gap a charged one may cost less.", "The remaining notes are on the crystal's structure and ground state.", "The gap in r²SCAN is typically 20 to 30% too narrow, by our tests."], "caution": "Some of these results are doubtful; see the notes after them.", "structure": {"cell": {"a": 5.612, "b": 11.447, "c": 7.594}, "sites": [["Ba", "8f", 0, 0.1639, 0.0639], ["Si", "8f", 0, 0.0487, 0.6402], ["N", "8e", 0.25, 0.4045, 0.25], ["N", "8f", 0, 0.1012, 0.4201]], "relaxed_in": "r²SCAN", "starting_structure": "a measured one from the Crystallography Open Database"}, "values": {"formation_energy_with_its_atom_put_in_its_element_eV": 8.85, "element_as": "Si (space group Fd-3m)", "change_of_net_moment_muB": 0.0}, "ground_state": {"method": "r²SCAN", "program": "dft", "energy_above_hull_meV_per_atom": 0, "magnetic_order": "none"}, "notes_on_the_results": {"notes": ["With no atom moved, it would take 12.62 eV in a run without spin, and perhaps far less with spin.", "Relaxing moves the nearest atoms: 4 N by between 0.65 Å inwards and 0.55 Å outwards. That counts only the distance from the site, and the whole move is up to 2.32 Å. The distances that shorten by 0.4 Å or more, to under 3.6 Å, are 2 N–N from 2.84 to 1.32 Å, 1 Ba–N from 3.40 to 2.70 Å, 1 Ba–N from 4.90 to 2.84 Å, 1 Ba–N from 3.58 to 2.88 Å, 2 Ba–N from 3.58 to 3.16 Å, 1 N–Si from 3.67 to 2.79 Å and 3 more, which may include new bonds.", "The crystal's gap in r²SCAN is 3.42 eV, and the vacancy leaves 2.0 electrons in it, about 0.9 eV above the valence band, and 2.0 empty states in it, about 2.1 eV above the valence band. Further empty levels lie down to about 0.3 eV under the conduction band, and further filled levels lie up to about 0.1 eV above the valence band.", "A learned potential (PET-OMat) gave DFT its first guess. It also pushed the atoms around this vacancy to look for other minima, and the lowest that it reached in that way led DFT to the form that counts. Such a search can miss a still lower one. Nine further starting structures for DFT had a new bond or two between the vacancy's anions, or one anion moved into the empty site. Those gave no clearly lower form. Also relaxed: the same site from a starting structure with bonded anions, 0.28 eV higher (its largest move is N's 1.17 Å, its shortest new contact is N–N at 1.27 Å and its highest filled level lies about 0.4 eV above the valence band); the same site from a starting structure with bonded anions, 0.32 eV higher (its largest move is N's 1.01 Å and its shortest new contact is N–N at 1.27 Å); the same site from a starting structure with an anion in the empty site, 0.34 eV higher (its largest move is N's 1.90 Å, its shortest new contact is N–N at 1.30 Å and its highest filled level lies about 0.7 eV above the valence band); the same site from a starting structure with an anion in the empty site, 0.95 eV higher; the same site from the undistorted crystal, 1.64 eV higher; the same site from a starting structure with bonded anions, 1.68 eV higher; the same site from a starting structure with bonded anions, 1.90 eV higher; the same site from a starting structure with bonded anions, 2.18 eV higher."]}, "run_times": {"this_property": ["The learned potential PET-OMat, relaxations of a supercell with a vacancy (95 atoms, 1 defect position): 1.8 min on 16 vCPUs (AMD EPYC).", "r²SCAN relaxation in a fixed cell, 15 runs (4 k-points): from 27 s (96 atoms, 6 steps) to 90 s (95 atoms, spin-polarised, 9 steps) on 16 vCPUs (AMD EPYC), summing to 14 min.", "r²SCAN single point, 27 runs (95 atoms): from 21 s (4 k-points) to 72 s (4 k-points, spin-polarised) on 16 vCPUs (AMD EPYC), summing to 17 min.", "r²SCAN single point (16 atoms, 96 k-points): 10 s on 4 vCPUs (AMD EPYC).", "r²SCAN single point (16 atoms, 24 k-points): 4 s on 4 vCPUs (Intel Xeon 6975P-C).", "r²SCAN single point (95 atoms, 4 k-points, spin-polarised): 2.8 min on 16 vCPUs (AMD EPYC).", "Together these used 9.4 vCPU-hours.", "Its runs, timed or not, include those on the perfect crystal, but not any shared ones behind its element's energy."]}}